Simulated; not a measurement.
{"material": "amorphous Co₇₄B₂₁Cr₅", "nominal_atomic_percent": {"B": 21.0, "Co": 74.0, "Cr": 5.0}, "how_its_cells_were_made": "The learned potential PET-OMat-S 1.0 cooled 4 melts of about 100 atoms (starting temperature 2500 to 2700 K) at 68 to 74 K/ps, with its pressure corrected to DFT's, to 45% of their starting temperature, and then to 300 K in a few ps. VASP, in r²SCAN at one k-point, with collinear spin from a ferromagnetic start, then relaxed each glass's atoms and volume at 0 K. So fast a quench leaves more disorder than a real glass has, and the composition may really crystallise or unmix.", "cell": "Number 3 of 4. One cell's values scatter about the glass's.", "atoms_in_the_cell": {"B": 21, "Co": 73, "Cr": 5}, "structure": {"method": "A learned potential's quench, relaxed in r²SCAN by VASP.", "cubic_cell_side_angstrom": 9.894, "positions_angstrom": {"B": [[3.59, 3.58, 4.43], [6.18, 4.83, 4.75], [1.18, 1.31, 3.78], [6.18, 5.51, 7.14], [6.03, 3.39, 9.7], [9.05, 8.59, 8.3], [8.58, 9.21, 4.48], [1.13, 5.14, 7.86], [2.46, 6.39, 3.21], [1.3, 8.06, 5.98], [4.43, 2.89, 7.09], [1.13, 2.03, 7.21], [4.3, 9.33, 1.55], [7.24, 8.44, 5.86], [8.56, 5.11, 0.3], [9.61, 5.16, 4.37], [5.01, 5.48, 2.09], [4.9, 7.71, 4.25], [3.28, 2.39, 1.11], [8.48, 2.55, 4.96], [6.93, 7.61, 9.09]], "Co": [[0.76, 0.03, 2.02], [9.28, 8.73, 6.36], [7.09, 7.31, 1.33], [1.27, 9.72, 7.46], [7.1, 2.44, 1.72], [0.88, 7.44, 1.35], [8.0, 3.27, 9.43], [1.87, 1.42, 9.1], [9.02, 5.06, 8.09], [0.33, 3.21, 3.84], [6.82, 4.74, 1.37], [7.89, 4.0, 3.6], [5.05, 6.44, 0.23], [9.09, 0.85, 8.2], [6.36, 3.57, 7.69], [3.17, 1.19, 7.09], [6.56, 6.14, 3.31], [6.89, 5.58, 9.06], [8.36, 7.0, 4.67], [4.25, 5.73, 3.92], [4.51, 9.69, 3.59], [6.95, 9.87, 1.96], [0.6, 9.2, 9.72], [9.2, 3.65, 1.57], [2.97, 7.59, 4.85], [8.79, 5.99, 2.34], [7.86, 6.98, 7.28], [1.21, 2.35, 1.69], [8.1, 9.24, 0.09], [0.85, 7.35, 8.1], [0.69, 9.2, 4.25], [0.19, 6.23, 6.14], [4.41, 9.81, 8.55], [8.86, 8.44, 2.55], [5.07, 9.15, 5.9], [6.57, 2.96, 5.42], [2.54, 3.65, 7.53], [2.7, 6.05, 8.9], [4.32, 2.29, 9.06], [0.36, 3.15, 8.87], [3.06, 5.99, 1.37], [5.7, 8.88, 0.18], [6.69, 1.27, 9.49], [4.58, 3.92, 0.96], [2.6, 8.42, 2.6], [8.89, 7.04, 9.67], [2.76, 0.49, 1.02], [2.67, 0.11, 5.08], [9.12, 1.37, 0.67], [6.01, 6.74, 5.58], [4.48, 1.89, 5.16], [3.11, 8.33, 7.17], [8.37, 2.64, 7.05], [8.87, 1.22, 3.28], [1.99, 4.92, 4.7], [2.94, 3.94, 2.61], [3.13, 1.7, 3.16], [5.37, 3.54, 3.28], [2.37, 3.84, 0.08], [7.53, 0.6, 5.61], [1.0, 5.04, 2.41], [0.69, 5.41, 0.12], [0.71, 6.96, 3.88], [5.02, 1.37, 1.45], [5.19, 7.27, 7.9], [6.34, 1.35, 3.72], [4.58, 4.49, 5.99], [2.64, 6.04, 6.63], [4.89, 7.6, 2.27], [2.12, 2.48, 5.33], [7.0, 9.22, 7.77], [7.88, 4.92, 5.96], [6.67, 8.6, 3.91]], "Cr": [[4.53, 4.74, 8.47], [3.09, 8.2, 9.88], [0.03, 1.15, 5.62], [0.32, 3.84, 6.21], [5.84, 1.31, 7.16]]}}, "density": {"method": "The volume that VASP's r²SCAN gave after the learned potential's quench.", "known_error": "Against 31 measured amorphous metals it was 3% high on average, and its root-mean-square error in a change was 9%.", "g_per_cm3": 8.21}}